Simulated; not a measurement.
{"formula": "NaSeBr4", "space_group": "P-1", "property": "Bader charges", "method": {"name": "r²SCAN+rVV10, with Bader's analysis of the density", "program": "our DFT code", "known_error": "In our tests on over 100 crystals, our DFT code's and VASP's mean charges of an element differed by 0.01 e in the median, and by about 0.3 e at most, in perchlorates, where our DFT code's match a calculation with all the electrons."}, "notes": ["Sites are numbered by element in the order of the structure's list, and are given only where an element's atoms differ by 0.05 e or more.", "A Bader charge is not an oxidation state: in a salt it's usually smaller, and in an alloy it also counts how the atoms share the space.", "Our own script averages the atoms' charges, and gives any maximum of the density on a bond between two like atoms of a non-metal or metalloid to those atoms.", "The remaining notes are on the crystal's structure and ground state.", "r²SCAN+rVV10 can choose the wrong magnetic order, or give one to a crystal that really has none."], "caution": "The crystal's structure or ground state is in some doubt; see the notes after the results.", "structure": {"cell": {"a": 4.25, "b": 6.315, "c": 6.958, "alpha": 101.34, "beta": 91.28, "gamma": 101.2}, "sites": [["Na", "1a", 0, 0, 0], ["Se", "1f", 0.5, 0, 0.5], ["Br", "2i", 0.1716, 0.2568, 0.3959], ["Br", "2i", 0.4238, 0.7521, 0.1523]], "relaxed_in": "r²SCAN+rVV10", "starting_structure": "a calculated one from the Alexandria database"}, "values": {"mean_charges_e": {"Na": 0.87, "Se": 0.67, "Br": -0.39}, "charges_of_unlike_sites_e": {"Br1": -0.32, "Br2": -0.45}, "mean_basin_volumes_Å3": {"Na": 9.5, "Se": 19.5, "Br": 37.2}}, "ground_state": {"method": "r²SCAN+rVV10", "program": "our DFT code", "energy_above_hull_meV_per_atom": 58, "magnetic_order": "antiferromagnetic"}, "notes_on_the_results": {"notes": ["The remaining notes are on the crystal's structure and ground state.", "In r²SCAN+rVV10, a gap as narrow as this crystal's is often half the real one, or less."]}, "run_times": {"this_property": ["Our DFT code, r²SCAN+rVV10 single point with Bader charges (12 atoms, 252 k-points, spin-polarised): 63 s on 16 vCPUs (Intel Xeon)."]}}